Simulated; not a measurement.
{"formula": "NiSeO3", "space_group": "Pnma", "property": "relaxed structure and formation energy", "method": {"name": "r²SCAN+U (U = 2.4 eV on Ni)", "program": "dft", "known_error": "On oxides and halides with a U in our tests, it missed measured formation enthalpies by 0.03 eV per atom and volumes by 1% on average. Its competing phases and elements may have used any of our builds. Put on one zero, their energies agreed within 0.13 meV per atom in nine of ten, but about one magnetic run in fifty ended in another state."}, "notes": ["A learned potential took the relaxation's first steps, and DFT finished it. No distortion of lower symmetry was looked for, except any that an order of spins or orbitals brings, so the crystal may be unstable against one.", "The hull is built from a list of measured and predicted phases of these elements, in the same method. Most of those were relaxed by a learned potential and then loosely by DFT, which in a few left the potential's cell as it was.", "The energies of the metals with a U, and of O₂, F₂ and Cl₂, each have a shift that is fitted to measured formation enthalpies.", "A label such as O1 counts that element's sites, in the structure's order.", "The formation energy is relative to Ni's fitted energy, trigonal Se and O₂'s fitted energy.", "A real form can lie above another if it is made at high pressure or temperature. DFT can also misrank two forms, as r²SCAN puts rutile above anatase, and hcp Co above bcc.", "In our tests on oxides of divalent Mn or Ni, the gap in r²SCAN with a U was mostly too narrow, by up to 1.8 eV.", "r²SCAN+U can choose the wrong magnetic order, or give one to a crystal that really has none."], "values": {"formation_energy_eV_per_atom": -1.072, "energy_above_hull_meV_per_atom": 17, "band_gap_eV": 3.38, "gap_is_direct": false, "least_direct_gap_eV": 3.41, "density_g_per_cm3": 5.59, "volume_Å3_per_atom": 11.03, "magnetic_order": "antiferromagnetic", "kind_of_order_is_decided_in_this_method": true, "net_moment_μB_per_formula_unit": 0.0, "dimensions_of_bonding": 3, "is_polar": false, "nearest_neighbours_Å": {"Se–O": 1.72, "Ni–O": 2.07}, "neighbours": {"Ni": "6 O (2 at 2.07, 2 at 2.12 and 2 at 2.16 Å) [NiO₆ octahedron, angles 84 to 96°]", "Se": "3 O (1 at 1.72 and 2 at 1.73 Å) [SeO₃ trigonal pyramid]", "O1": "1 Se at 1.72 Å and 2 Ni at 2.12 Å", "O2": "1 Se at 1.73 Å and 2 Ni at 2.07 and 2.16 Å"}, "shortest_distances_of_other_pairs_Å": {"Ni–Ni": 3.77}, "lowest_mixture_of_other_formulas": [{"formula": "NiSe2O5", "space_group": "Pbcn", "share_of_atoms": 0.8, "formation_energy_eV_per_atom": -0.997, "structure_is_from": "Alexandria"}, {"formula": "NiO", "space_group": "Fm-3m", "share_of_atoms": 0.2, "formation_energy_eV_per_atom": -1.234, "structure_is_from": "the Materials Project"}], "energy_above_that_mixture_meV_per_atom": -27}, "measured": ["The measured Néel temperature is 98 K, from the magnetic susceptibility (quoted by Iasir et al., arXiv:1910.09923, 2019).", "Measured on NiSeO3 (phase not stated): formation enthalpy -135.6 kcal/mol (298 K)."], "structure": {"cell": {"a": 5.903, "b": 7.548, "c": 4.949}, "sites": [["Ni", "4a", 0, 0, 0], ["Se", "4c", 0.0212, 0.25, 0.4805], ["O", "4c", 0.0719, 0.25, 0.8237], ["O", "8d", 0.183, 0.0753, 0.361]], "relaxed_in": "r²SCAN+U (U = 2.4 eV on Ni)", "before_relaxation": {"source": "a calculated one from the Materials Project", "space_group": "Pnma", "cell": {"a": 5.872, "b": 7.498, "c": 4.941}, "sites": [["Ni", "4a", 0, 0, 0], ["Se", "4c", 0.0181, 0.25, 0.4802], ["O", "4c", 0.0705, 0.25, 0.8253], ["O", "8d", 0.1827, 0.0739, 0.3607]]}}, "notes_on_the_results": {"notes": ["Through its 6 O, Ni shares corners with 6 Ni (Ni–O–Ni 126 to 131°) and 6 Se. Through its 3 O, Se shares corners with 6 Ni.", "The crystal lies 17 meV per atom above another structure of this formula, one from the Materials Project in space group C2/c. That structure has a formation energy of −1.089 eV per atom and 13.2 Å³ per atom, and is listed with 80 atoms in its primitive cell. On its own mesh of k-points, that structure's gap is 3.4 eV in r²SCAN+U (a full calculation may find another magnetic order, and a gap that differs by about 1 eV). The Materials Project or the COD lists a sample in that space group.", "The relaxed crystal is itself among the listed phases, one from the Materials Project, and the Materials Project or the COD lists a sample in its space group.", "Occupations of the d shells' natural orbitals, out of 1 for each spin, with U = 2.4 eV on Ni: Ni, majority 1.00 × 4, 0.99 and minority 1.00 × 2, 0.99, 0.14, 0.13.", "The band gap is indirect, from a point near k = (0, 0.25, 0.06) to the zone-boundary point k = (0, 0.5, 0.5). The least direct gap lies at a point near k = (0, 0.17, 0). Here k is in the reciprocal axes of the conventional cell."]}, "run_times": {"relaxation_and_ground_state": ["r²SCAN+U single point, 10 runs (20 atoms): from 8 s (54 k-points, light settings) to 21 s (54 k-points, spin-polarised) on 4 vCPUs (AMD EPYC), summing to 2.5 min.", "r²SCAN+U single point, 15 runs (spin-polarised): from 8 s (20 atoms, 54 k-points, light settings) to 17 s (20 atoms, 180 k-points) on 16 vCPUs (AMD EPYC), summing to 3.4 min.", "r²SCAN+U relaxation (20 atoms, 54 k-points, spin-polarised, 7 steps): 13 s on 16 vCPUs (AMD EPYC).", "r²SCAN+U single point with band energies, 3 runs (20 atoms, 180 k-points, spin-polarised): from 20 s (bands at 41 k-points) to 29 s (bands at 101 k-points) on 16 vCPUs (AMD EPYC), summing to 69 s.", "Together these used 87 vCPU-minutes."]}}